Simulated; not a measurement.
{"formula": "BiMg2O2(AsO4)", "space_group": "Cmcm", "property": "point defect", "of": {"defect": "O vacancy", "site_is_one_of": [["O", "8e", 0.1696, 0, 0], ["O", "8f", 0, 0.3825, 0.0051], ["O", "8g", 0.1759, 0.7729, 0.25]]}, "method": {"name": "r²SCAN supercell at one k-point, searched from several starting structures in PBEsol, corrected for its size, and set against HSE06's band edges", "program": "VASP 6.6.1, with our DFT code for the band edges and the permittivity, and pydefect 0.10.1 for the correction", "known_error": "Seven anion vacancies' levels were 0.6 eV from measured ones on average; formation energies were 0.5 eV off for Schottky and Frenkel pairs, nearly all in halides, and a like calculation of neutral oxygen vacancies was 0.8 eV off."}, "notes": ["Charges from +2 to 0 were calculated, in a supercell of 80 atoms whose images lie 9.6 Å apart. There, at one mean-value k-point, away from Γ, VASP relaxed eight defect structures with PBEsol, and then, with r²SCAN, the best at each charge that the defect held. A relaxation stops, often at its first step in the second functional, once it is predicted to gain under 4 meV more in the first or 8 meV in the second, and that gain is counted. One that runs out of steps may have up to 50 meV left. The size correction (after Kumagai and Oba) uses a static permittivity of 8 to 42 by axis.", "The band edges are HSE06's, by our DFT code, 4.9 eV apart. Aligned by the mean electrostatic potential, HSE06's valence-band top lies 0.56 eV below r²SCAN's, and its conduction-band bottom 0.24 eV above r²SCAN's, whose gap is 4.06 eV with the supercell's settings. These values leave out spin–orbit coupling, which narrows the ground state's gap by 0.40 eV. Unless it is said below, a deep level stays put while those edges move, so its depth changes by that edge's shift.", "The remaining notes are on the crystal's structure and ground state.", "With spin–orbit coupling a gap in r²SCAN is usually too narrow, so it needn't be nearer the real one than the gap without."], "caution": "Some of these results are doubtful; see the notes after them.", "values": {"stable_charges": null, "transition_levels": null, "formation_energy_with_fermi_level_at_valence_band_top_eV": null, "formation_energy_with_fermi_level_in_mid_gap_eV": null}, "structure": {"cell": {"a": 7.895, "b": 12.276, "c": 5.4}, "sites": [["Bi", "4c", 0, 0.093, 0.25], ["Mg", "8g", 0.1951, 0.4081, 0.25], ["As", "4c", 0, 0.6982, 0.25], ["O", "8e", 0.1696, 0, 0], ["O", "8f", 0, 0.3825, 0.0051], ["O", "8g", 0.1759, 0.7729, 0.25]], "relaxed_in": "r²SCAN", "starting_structure": "a calculated one from the Materials Project"}, "ground_state": {"method": "r²SCAN", "program": "our DFT code", "energy_above_hull_meV_per_atom": 12, "magnetic_order": "none"}, "notes_on_the_results": {"notes": ["The defect's levels aren't settled, since at a charge of +1 and 0 the whole cell rearranged. Started from the same rearrangement, the perfect supercell falls by 0.74 eV in PBEsol, so at the search's rough settings the crystal itself isn't stable.", "The study goes on without counting those runs of the defect, so none of the numbers below is settled. That leaves no calculated state at a charge of +1, though one there may be stable. It may lie far lower, so any formation energy below may be far too high, and any charge beyond those that were calculated is a guess. Started from the distortion around one of the defect's states, the perfect supercell falls by 0.74 eV in PBEsol, and each state's energy may hold a gain of that kind. As the Fermi level rises through the gap, the defect's charge goes from +2 to 0. (+2/0) isn't settled: at a charge of +1, a state that holds its electron may be missing. Whatever that state's energy, the charges +2 and 0 cross 3.10 eV above the valence-band top and 1.75 eV below the conduction-band bottom. The charge of 0 may not be stable at all, since the state at a charge of +1 may lie lower.", "At a charge of +2, its 2 nearest Mg (at first 2.06 Å away) move about 0.2 Å outwards, and its 2 nearest Bi (at first 2.22 Å away) move about 0.4 Å outwards. At a charge of 0, its 2 nearest Mg (at first 2.06 Å away) move about 0.55 Å outwards, and its 2 nearest Bi (at first 2.22 Å away) move about 0.2 Å inwards.", "Formation energy, not settled: 0.68 eV with the Fermi level in mid-gap (−4.17 eV at the valence-band top and 2.03 eV at the conduction-band bottom), under the conditions of growth that favour the defect most, with a chemical potential, counted from the element at 0 K, of −2.19 eV for O, in equilibrium with elemental Bi, solid MgO from the Materials Project, solid BiMgO(AsO₄) (structure by analogy) and solid Mg₁₇O₄(AsO₆)₂(AsO₄)₄ from the Materials Project. Under the conditions that favour it least, it costs 1.09 eV more. Where the energy is below zero, the defect would form until it had moved the Fermi level. These energies put the crystal 12 meV per atom above its competing phases of other formulas, which is within the functional's error, so it is taken as level with them, which narrows the chemical potentials' range or fixes them.", "At a charge of +1 and 0 at least one starting structure didn't settle, or rearranged the whole cell, and is left out. It didn't settle on every site, so a lower one may have been missed. No run was made at a negative charge, since the search stops where PBEsol shows no level of the defect's own for more electrons, so such a state isn't ruled out. Not every starting structure settled in the search for a distortion that traps an electron at a charge of +2, so a lower state at a charge of +1 may have been missed.", "These further numbers aren't settled. States at a charge of +1 and 0 aren't counted, since the whole cell rearranged. If they are counted, then by r²SCAN's own states, at +2, +1 and 0, (+2/0) lies 1.85 eV below the conduction-band bottom, the metastable (+2/+1) lies 1.84 eV below the conduction-band bottom and the uncounted state at a charge of +1 misses being stable by 0.01 eV. A rearranged cell's energy may include the 0.74 eV that the perfect supercell gains too.", "The remaining notes are on the crystal's structure and ground state.", "Without spin–orbit coupling, a wide gap in r²SCAN of an oxide of Bi is typically within about 10% of the measured edge of absorption."]}, "run_times": {"this_property": ["Our DFT code, r²SCAN single point (20 atoms, 48 k-points): 12 s on 4 vCPUs (AMD EPYC).", "Our DFT code, HSE06 single point with band energies (20 atoms, 36 k-points, bands at 4 k-points): 81 s on 16 vCPUs (AMD EPYC).", "Our DFT code, r²SCAN single point with band energies (20 atoms, 90 k-points, bands at 4 k-points): 18 s on 4 vCPUs (AMD EPYC).", "Our DFT code, r²SCAN DFPT Γ-point phonons, permittivity and Born charges with their ground state (20 atoms, 48 k-points, further k-points of its own for the field's response): 60 s on 16 vCPUs (AMD EPYC).", "pydefect, finite-size charge corrections, 12 runs: 2 to 8 s each on 4 vCPUs, summing to 39 s.", "Its runs, timed or not, include those on the perfect crystal, and any on an element, but not those behind its hull of competing phases."]}}